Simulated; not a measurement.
{"formula": "Ca2Zn3Ga5", "space_group": "Ibam", "property": "optical response and colour of a metal", "method": {"name": "r²SCAN", "program": "dft", "known_error": "In our tests on 21 metals, its reflectance near 633 nm missed the measured one by 4 percentage points in the median, but by 19 to 28 in copper, TiN and AuAl₂, and in an earlier test by 38 in VN."}, "notes": ["The spectrum is that of independent particles, without local fields or spin–orbit coupling. The free electrons' damping isn't calculated, but taken as 0.1 eV. The transitions between bands are smeared by 0.1 eV, and their lifetimes, which would smooth peaks and dips, are left out.", "A reflectance is a flat surface's at normal incidence, and the colour is that of its mirror reflection in daylight. They and ε are means over polarisations. The film is free-standing and has that mean ε, and the sunlight is AM1.5G. The sphere is far smaller than the wavelength, and a value for a range is a mean over photon energy. The dip is the lowest clear local minimum from 390 to 750 nm, and its place is only rough.", "The lowest plasmon is taken as the first energy at which ε₁ rises through zero with an ε₂ under 2, or under 5 if that zero is sharp. The strongest peak of energy loss can lie far higher. Over 8 eV ε₁ often grazes zero, so the plasmon can be many eV wide, and another zero could have counted. Its energy hasn't been tested against measurement."], "structure": {"cell": {"a": 11.016, "b": 11.704, "c": 5.851}, "sites": [["Ca", "8j", 0.2501, 0.1255, 0], ["Zn", "4a", 0, 0, 0.25], ["Zn", "8j", 0.1377, 0.3754, 0], ["Ga", "4b", 0.5, 0, 0.25], ["Ga", "8g", 0, 0.2486, 0.25], ["Ga", "8j", 0.1403, 0.8768, 0]], "relaxed_in": "r²SCAN", "starting_structure": "a calculated one from the Alexandria database"}, "values": {"unscreened_plasma_energy_of_free_electrons_eV": 5.06, "least_unscreened_plasma_energy_over_polarisations_eV": 4.54, "polarisation_of_plasmon_and_onset": "along b", "lowest_plasmon_eV": 13.16, "interband_onset_eV": null, "reflectance_percent": {"450 nm": 56, "550 nm": 59, "633 nm": 60, "650 nm": 60}, "permittivity_at_633_nm": {"ε1": -1.6, "ε2": 29}, "dip_in_reflectance": {"wavelength_nm": 450, "reflectance_percent": 56}, "interband_ε2": {"0.5 eV": 35, "0.75 eV": 22, "1 eV": 19, "1.25 eV": 14, "1.5 eV": 21, "2 eV": 27, "3 eV": 20, "5 eV": 5.7}, "plasmonic_quality_−ε1/ε2_at_633_nm": 0.05, "colour_CIELAB": {"L*": 81, "a*": 1, "b*": 2, "C*": 2}, "sunlight_absorbed_by_an_opaque_piece_percent": 39, "daylight_through_a_10_nm_film_percent": 18, "width_of_hyperbolic_range_eV": 0.0, "absorption_of_a_small_sphere_in_water_um2_per_um3": {"400 to 700 nm": 12, "700 to 1350 nm": 5.8}, "mean_interband_ε2_from_800_to_2500_nm": 20}, "ground_state": {"method": "r²SCAN", "program": "dft", "energy_above_hull_meV_per_atom": 8, "magnetic_order": "none"}, "notes_on_the_results": {"notes": ["The free electrons' plasma energy is 5.06 eV (4.5 along a, 5.5 along b and 5.1 along c). The plasmon is given for light polarised along b, where the crystal conducts best. That polarisation's ε₁ first rises through zero at 1.35 eV, but with an ε₂ of 19 that is too damped to count as a plasmon. The lowest zero that is sharp, or has little loss, is the plasmon at 13.16 eV.", "Up to 8 eV, the mean ε₂ of the transitions between bands has a local peak of 30 at 1.8 eV. For light polarised along b, the ε₂ of the transitions between bands is already over 1 at 0.3 eV, the lowest energy that is looked at, so no onset is given. A clear window, in which it stays under 1 just above the plasmon, is looked for only where the plasmon lies under 5 eV.", "At 633 nm, by axis, ε is 7.1 + 24i along a, −6.2 + 29i along b and −5.6 + 32i along c. Depending on the polarisation, it reflects 53% along a, 64% along b and 64% along c, a contrast of 11 points.", "Between 0.5 and 5 eV, a small sphere of it in water absorbs with its most prominent peak at 1.29 eV, where its cross-section for each volume is 7.5 μm² per μm³ and ε is −5.3 + 15i for the polarisation that absorbs most. By 5 eV that cross-section has risen further, to 76. The sphere's plasmon needs ε₁ near −3.5 and a small ε₂.", "From 1.81 eV to 2.81 eV, ε₁ is negative for one polarisation and positive for another, and that is the widest of several such stretches. But to count as hyperbolic it has to be larger in size than ε₂ in both, and no such range is 0.05 eV wide. Within that stretch it comes nearest at 2.01 eV, where ε is 6.4 + 24i along a, −7.3 + 28i along b and −7.6 + 30i along c."]}, "run_times": {"this_property": ["r²SCAN single point with independent-particle optics (20 atoms, 160 k-points, 80-point k-mesh for the optics, 252 bands, k·p interpolation between the k-points): 66 s on 16 vCPUs (AMD EPYC)."]}}